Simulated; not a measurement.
{"formula": "Bi2AsS2", "space_group": "C2/m", "property": "point defect", "of": {"defect": "Br on S's site", "site": ["S", "4i", 0.4737, 0, 0.7634]}, "method": {"name": "DD-RSH-CAM supercell at one k-point, with the atoms held where r²SCAN+rVV10 left them after a search in PBEsol, and corrected for its size", "program": "VASP 6.6.1, with our DFT code for the band gap and the permittivities, and pydefect 0.10.1 for the correction", "known_error": "Seventeen donors' levels were 0.19 eV from measured ones on average, but the six deeper than 0.1 eV were 0.4 off and the worst 1.7."}, "notes": ["Those differ slightly, which adds to the error of any difference between the runs, and can by itself fail a check.", "VASP then ran DD-RSH-CAM on two of the defect's structures and on the perfect cell, with the atoms held. Those are the states that were stable in r²SCAN or might become so, and the hybrid hasn't tested any other charge. The valence-band top is the perfect cell's highest level, moved by r²SCAN's step from its k-point to the true top, and the gap of 0.6 eV is DD-RSH-CAM's by our DFT code. Spin–orbit coupling is left out, and may narrow that gap by up to about 1 eV. DD-RSH-CAM's share of exact exchange falls from 100% at short range to 7% at long range, which is the inverse of the crystal's electronic permittivity, and is half way between at 0.4 Å.", "Only the nearest neighbours are listed, so longer bonds may be left out.", "A shallow level's depth isn't the hybrid's own, since the model takes its mass and permittivity from the study in r²SCAN.", "The remaining notes are on the crystal's structure and ground state.", "Without spin–orbit coupling, the gap in r²SCAN+rVV10 of a compound of Pb, Bi or Po can be far wider than the real one, as it is in PbTe and Bi₂Te₃.", "With spin–orbit coupling a gap in r²SCAN+rVV10 is usually too narrow, so it needn't be nearer the real one than the gap without."], "caution": "Some of these results are doubtful; see the notes after them.", "values": {"host_band_gap_eV": 0.55, "stable_charges": [1, 0], "transition_levels": [{"charges": "+1/0", "above_valence_band_eV": 0.55, "below_conduction_band_eV": 0.0, "kind": "shallow donor"}]}, "structure": {"cell": {"a": 10.841, "b": 4.057, "c": 12.699, "beta": 112.94}, "sites": [["Bi", "4i", 0.087, 0, 0.3975], ["Bi", "4i", 0.2736, 0, 0.8331], ["As", "4i", 0.1152, 0, 0.0088], ["S", "4i", 0.3317, 0, 0.4211], ["S", "4i", 0.4737, 0, 0.7634]], "relaxed_in": "r²SCAN+rVV10", "starting_structure": "a calculated one, made by putting other elements into a structure from the Materials Project or the Crystallography Open Database and relaxing it with the learned potential PET-OMat"}, "ground_state": {"method": "r²SCAN+rVV10", "program": "our DFT code", "energy_above_hull_meV_per_atom": 15, "magnetic_order": "none"}, "notes_on_the_results": {"notes": ["Charges from +1 to −1 were calculated, in a supercell of 50 atoms whose images lie 10.8 Å apart. There, at one mean-value k-point, away from Γ, VASP relaxed twelve defect structures with PBEsol, and then, with r²SCAN+rVV10, the best at each charge that the defect held. A relaxation stops, often at its first step in the second functional, once it is predicted to gain under 4 meV more in the first or 8 meV in the second, and that gain is counted. One that runs out of steps may have up to 50 meV left. The size correction (after Kumagai and Oba) uses a static permittivity of 17 to 65 by axis, from our DFT code's perturbation theory with r²SCAN. That functional gives this crystal a direct gap of only 0.53 eV, so the permittivity is a rough one, from a coarse k-mesh that avoids the points of high symmetry. Of two sites it is on the one that is lowest at a charge of +1, by 0.13 eV in PBEsol. Its other charges were started only there, and on another site its levels may differ.", "As the Fermi level rises through the gap, the defect's charge goes from +1 to 0. (+1/0) is shallow: no deeper state of its electron was found, and a hydrogen-like model with a calculated band mass of 0.28 free-electron masses binds it by under 0.01 eV. No negative state was found to be stable in the gap.", "Counting from the valence-band top, the study from r²SCAN+rVV10's energies, in HSE06's gap of 0.7 eV, has (+1/0) shallow, under 0.01 eV from the conduction-band bottom by a hydrogen-like model.", "At a charge of +1, it has 5 Bi at 3.02 to 3.66 Å and 2 As at 3.47 Å, where S had 5 Bi at 2.64 to 3.64 Å and 2 As at 3.53 Å.", "In DD-RSH-CAM some of the charge is in a band at a charge of 0, so that state is left out.", "At a charge of −1 the extra electrons spread widely from each of the search's usual starting structures that settled in PBEsol, whose conduction band lies too low. So four distorted starting structures were relaxed again at a k-point where that band lies 0.60 eV higher. The lowest structure that kept those electrons localised was relaxed in r²SCAN+rVV10 at the usual k-point, and kept them there too.", "These further numbers aren't settled. A state at a charge of 0 isn't counted, since some of the charge is in a band. If it is counted, then by DD-RSH-CAM's own states, at +1 and 0, (+1/0) lies 0.38 eV inside the conduction band. The energy of so spread an electron depends on the cell. At its one k-point, the perfect crystal's lowest empty level lies 0.60 eV above the conduction-band bottom, and the electron gains up to 0.12 eV by exchange with itself."]}, "run_times": {"this_property": ["Our DFT code, r²SCAN DFPT permittivity and Born charges with their ground state (10 atoms, 180 k-points, further k-points of its own for the field's response): 2.2 min on 16 vCPUs (AMD EPYC).", "Our DFT code, RPA@r²SCAN dielectric matrix at one q-point with its ground state (10 atoms, 3 k-points, 1,073 empty bands, 150 eV screening cutoff): 22 s on 16 vCPUs (AMD EPYC).", "Our DFT code, DD-RSH-CAM single point (10 atoms, 100 k-points): 2.9 min on 16 vCPUs (AMD EPYC).", "Our DFT code, DD-RSH-CAM's screened stand-in single point with band energies (10 atoms, 100 k-points, bands at 5 k-points): 6.4 min on 16 vCPUs (Intel Xeon).", "Our DFT code, r²SCAN single point, 2 runs (10 atoms): 8 s (36 k-points) and 12 s (180 k-points) on 4 vCPUs (Intel Xeon).", "Our DFT code, r²SCAN single point with band energies, 3 runs (10 atoms): from 14 s (100 k-points, bands at 4 k-points) to 22 s (108 k-points, bands at 39 k-points) on 4 vCPUs, summing to 58 s.", "Our DFT code, HSE06 single point with band energies (10 atoms, 100 k-points, bands at 5 k-points): 4.3 min on 16 vCPUs (AMD EPYC).", "Our DFT code, r²SCAN DFPT permittivity and Born charges with their ground state (10 atoms, 40 k-points): 2.0 min on 16 vCPUs (AMD EPYC).", "Our DFT code, r²SCAN DFPT Γ-point phonons with their ground state (10 atoms, 40 k-points): 7.0 min on 16 vCPUs (AMD EPYC).", "pydefect, finite-size charge corrections, 13 runs: 2 to 3 s each on 4 vCPUs, summing to 27 s.", "Its runs, timed or not, include those on the perfect crystal, and the semilocal search for the defect's structures."]}}